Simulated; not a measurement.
{"formula": "Na4Y3TiS8", "space_group": "R-3m", "property": "refractive index and optical absorption", "method": {"name": "r²SCAN by independent particles, moved to HSE06's gap, without excitons, local fields, phonons or spin–orbit coupling", "program": "dft", "known_error": "We have no test on magnets, and in our tests on 54 other crystals with direct gaps over 1.2 eV, it missed the refractive index measured below the gap by 3% on average."}, "notes": ["HSE06 can hold up moments and open a false gap in a compound that is really a metal, as many with one d electron or a mixed valence are.", "The onsets share the error of HSE06's gap. In our tests on 44 magnetic insulators of 3d metals, HSE06 missed the measured gap, mostly an edge of absorption, by 0.7 eV on average, and was usually too wide.", "The remaining notes are on the crystal's structure and ground state.", "r²SCAN can choose the wrong magnetic order, or give one to a crystal that really has none."], "caution": "Some of these results are doubtful; see the notes after them.", "structure": {"cell": {"a": 7.794, "c": 19.823}, "sites": [["Na", "3a", 0, 0, 0], ["Na", "9e", 0.5, 0, 0], ["Y", "9d", 0.5, 0, 0.5], ["Ti", "3b", 0, 0, 0.5], ["S", "6c", 0, 0, 0.244], ["S", "18h", 0.1583, 0.8417, 0.5738]], "relaxed_in": "r²SCAN", "starting_structure": "a calculated one from the Alexandria database"}, "values": {"refractive_index_at_long_wavelengths": 2.16, "electronic_permittivity": 4.65, "refractive_index_at_589_nm": 2.25, "refractive_index_at_589_nm_by_polarisation": {"across c": 2.29, "along c": 2.16}, "birefringence_at_long_wavelengths": 0.123, "birefringence_at_589_nm": 0.142, "abbe_number": null, "onset_of_direct_absorption_at_1_per_μm_eV": 2.38, "onset_above_band_gap_eV": 0.19, "onset_of_direct_absorption_at_10_per_μm_eV": 4.37, "direct_absorption_at_589_nm_per_μm": 0, "efficiency_of_an_ideal_solar_cell_0.5_μm_thick_by_direct_absorption_percent": 7.3}, "ground_state": {"method": "r²SCAN", "program": "dft", "energy_above_hull_meV_per_atom": 32, "magnetic_order": "antiferromagnetic", "kind_of_order_is_decided_in_this_method": false}, "notes_on_the_results": {"notes": ["Every transition is moved up by 1.70 eV, which makes the least direct gap 2.37 eV, as in HSE06. The band gap in HSE06 is 2.19 eV, and without phonons nothing is absorbed between the two. The calculated cell, of 32 atoms, is nearly 8 copies of a smaller one, whose bands it folds together, so the least direct gap here may be an indirect gap of that smaller cell.", "The transition across r²SCAN's least direct gap is forbidden or nearly so: its Kane energy 2|p|²/m is under 0.01 eV. The first transition at that point whose mean Kane energy is 1 eV or more lies 2.97 eV higher.", "Some polarisation reaches 1 per μm at 2.37 eV, and each has done so by 2.92 eV. But they don't all reach it at once until 3.90 eV. By axis, it is first reached at 2.42 eV across c and 2.37 eV along c.", "Up to 9 eV, the mean ε₂, smoothed by 0.1 eV, has peaks of 2.5 at 4.7 eV, 6.1 at 5.7 eV and 7.4 at 8.5 eV.", "The mean index rises by 0.0266 from 656 to 486 nm, for an Abbe number of 47.0, which doesn't count, since the crystal absorbs at or near those wavelengths.", "Sunlight (AM1.5G) offers 10.7 mA/cm² above the band gap of 2.19 eV, of which a film 500 nm thick on a mirror, with no reflection at its front, absorbs 4.2 by direct transitions. With only the radiative loss of a perfect absorber with that gap, a film's efficiency would be 7.3%. That is as uncertain as the absorption near the edge.", "The shift exceeds the gap that it corrects, so the strength of the absorption near the edge is uncertain. Where that absorption is strong, the index is uncertain too, even at long wavelengths. In a magnet one shift for all transitions is crude, and those within an ion's own shell, which colour many such crystals, are missing. Its magnetic order, with its orbitals, has less symmetry than the given structure, and so adds to any difference between polarisations. Domains, or warmth, would average that part out.", "The order of its spins splits polarisations that the given structure makes alike, so the spread of the onsets is unsure, and the birefringence may owe something to that order.", "The remaining notes are on the crystal's structure and ground state.", "The magnetic order is undecided, since the lowest states are too close to rank with confidence.", "The gap depends on the order: in r²SCAN and on the same k-points, another state, with a net moment of 1.0 μB per formula unit, has a gap that is 0.12 eV narrower.", "In its magnetic order, a distortion shifts atoms by up to 0.03 Å, which is averaged out in the structure that is given.", "Without a U, the gap in r²SCAN of a compound with moments on an open d shell can be several times too narrow."]}, "run_times": {"this_property": ["HSE06 single point with band energies (32 atoms, 15 k-points, bands at 7 k-points, spin-polarised): 2.8 min on 32 vCPUs (Intel Xeon).", "r²SCAN single point with independent-particle optics (32 atoms, 64 k-points, 300 bands, k·p interpolation between the k-points, spin-polarised): 2.9 min on 16 vCPUs (Intel Xeon).", "r²SCAN single point with independent-particle optics (32 atoms, 64 k-points, 1 k-point for the optics, 86 empty bands, spin-polarised): 73 s on 16 vCPUs (Intel Xeon).", "Together these used 2.6 vCPU-hours."]}}